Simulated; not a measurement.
{"film": "amorphous In–Ga–Zn oxide (In:Ga:Zn = 3:1:1)", "defect": "none", "method": "Plane-wave PAW DFT in VASP 6.6.1, with the potentials In_d, Ga_d_GW, Zn, O and H, at 450 eV, in a periodic amorphous cell of about 72 metal atoms, made self-consistent at the one k-point (¼, ¼, ¼). Each run begins with a rough one in PBEsol, which in a charged cell gives a BRMIX warning, as it starts from neutral atoms. Every run is a single point at a structure that r²SCAN relaxed in our DFT code, in a cell that a learned potential had quenched. r²SCAN and LAK are meta-GGAs, and HSE06 is a screened hybrid. A quadrupole coupling, as NMR sees it, is C_Q = eQV_zz/h, where V_zz is the largest principal value in size of the electric field gradient at the nucleus, with the atoms at rest and no spin. η is that tensor's asymmetry, from 0 to 1, and near 1 the sign of C_Q means little. Q is 2.85783 for ²H, −25.58 for ¹⁷O, 772 for ¹¹⁵In, 107 for ⁷¹Ga and 122 for ⁶⁷Zn, in mb (Pyykkö, Mol. Phys. 116, 1328, 2018), the last good to 8%. The cores are frozen, so their polarisation is left out. Semicore r²SCAN frees the s and p shells under the metals' d shells, with their _sv_GW potentials at 520 eV. In, Ga and Zn count as bonded to O within 2.65, 2.35 and 2.5 Å, and to H within 2.45, 2.2 and 2.25, and H to O within 1.3.", "film's_making": "The film is modelled by 8 cubic, periodic and stoichiometric cells of 168 atoms, with no surface and no hydrogen of their own. A learned potential cooled each from a melt, at 10 K/ps from 1,900 to 700 K, at no pressure. r²SCAN relaxed the cells to zero pressure, though a cube keeps a shear stress of about 1 GPa, and aged them: it put a vacancy (neutral, and +2) or a proton at each O, or a hydride beside each metal atom, relaxed, undid that and relaxed again, and kept any form that was over 0.04 eV lower with no O–O or metal–metal bond. A wider search can still find lower ones. A sputtered or ALD film isn't made so, and its structure may differ.", "known_errors": "Against PySCF's r²SCAN with all electrons in 11 small molecules, the gradients at In, Ga and Zn were on average 10 to 12% too small with the usual potentials, and 2 to 4% with semicore ones, which free the next s and p shells. With either they were about 4% too small at O, and 3% too large at H. In four cells of amorphous InGaZnO₄, semicore potentials raised In's by 10%, Ga's by 9% and Zn's by 4%. No value here is corrected for that. In five defects' cells with the usual potentials, a cutoff of 600 eV or four k-points moved an element's in r²SCAN by under 1% on average. No larger cell was tried, and no second code has repeated a film.", "lab_check": "Against seven measured couplings of Zn, Ga and O in crystalline oxides and hydroxides, r²SCAN's median miss was 20%, which misses our bar of 15%, LAK's 20% and HSE06's 18%. r²SCAN's were 20 to 26% too small at three Ga, 43% at the one Zn, and up to 17% too large at three O. With semicore potentials, which we tried afterwards, its median miss was 18%. We found none at In or H, or in a film.", "summary_of": "Quadrupole couplings", "density_g/cm³": 6.27, "cells": 8, "the mean size of ¹¹⁵In's C_Q over a cell's atoms, in MHz": {"values": 8, "mean": {"r²SCAN": 201, "LAK": 199, "HSE06": 212, "semicore r²SCAN": 219}, "standard_deviation": {"r²SCAN": 9, "LAK": 9, "HSE06": 9, "semicore r²SCAN": 9}, "least": {"r²SCAN": 186, "LAK": 184, "HSE06": 197, "semicore r²SCAN": 202}, "most": {"r²SCAN": 214, "LAK": 212, "HSE06": 225, "semicore r²SCAN": 230}}, "the mean size of ¹⁷O's C_Q over a cell's atoms, in MHz": {"values": 8, "mean": {"r²SCAN": 3.35, "LAK": 3.12, "HSE06": 3.51, "semicore r²SCAN": 3.34}, "standard_deviation": {"r²SCAN": 0.16, "LAK": 0.14, "HSE06": 0.17, "semicore r²SCAN": 0.16}, "least": {"r²SCAN": 3.06, "LAK": 2.87, "HSE06": 3.22, "semicore r²SCAN": 3.06}, "most": {"r²SCAN": 3.56, "LAK": 3.31, "HSE06": 3.74, "semicore r²SCAN": 3.56}}, "the mean size of ⁶⁷Zn's C_Q over a cell's atoms, in MHz": {"values": 8, "mean": {"r²SCAN": 22.2, "LAK": 22.6, "HSE06": 22.7, "semicore r²SCAN": 23.0}, "standard_deviation": {"r²SCAN": 2.1, "LAK": 2.1, "HSE06": 2.1, "semicore r²SCAN": 2.2}, "least": {"r²SCAN": 19.4, "LAK": 19.8, "HSE06": 19.9, "semicore r²SCAN": 19.9}, "most": {"r²SCAN": 25.2, "LAK": 25.7, "HSE06": 25.8, "semicore r²SCAN": 26.1}}, "the mean size of ⁷¹Ga's C_Q over a cell's atoms, in MHz": {"values": 8, "mean": {"r²SCAN": 16.9, "LAK": 17.0, "HSE06": 17.5, "semicore r²SCAN": 18.4}, "standard_deviation": {"r²SCAN": 1.5, "LAK": 1.5, "HSE06": 1.6, "semicore r²SCAN": 1.7}, "least": {"r²SCAN": 15.4, "LAK": 15.5, "HSE06": 16.0, "semicore r²SCAN": 16.8}, "most": {"r²SCAN": 19.9, "LAK": 20.0, "HSE06": 20.7, "semicore r²SCAN": 21.7}}}